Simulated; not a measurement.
{"formula": "C18H8N5S2", "space_group": "P2_1/m", "property": "Bader charges", "method": {"name": "r²SCAN+rVV10, with Bader's analysis of the density", "program": "our DFT code", "known_error": "In our tests on over 100 crystals, our DFT code's and VASP's mean charges of an element differed by 0.01 e in the median, and by about 0.3 e at most, in perchlorates, where our DFT code's match a calculation with all the electrons."}, "notes": ["Sites are numbered by element in the order of the structure's list, and are given only where an element's atoms differ by 0.05 e or more.", "A Bader charge is not an oxidation state: in a salt it's usually smaller, and in an alloy it also counts how the atoms share the space.", "Our own script averages the atoms' charges, and gives any maximum of the density on a bond between two like atoms of a non-metal or metalloid to those atoms.", "Electrons between the atoms, as in an electride, count as an atom's unless the density has a maximum there.", "The remaining notes are on the crystal's structure and ground state.", "Without a U, r²SCAN+rVV10 can turn an insulating salt or complex with moments into a metal."], "caution": "The crystal's structure or ground state is in some doubt; see the notes after the results.", "values": {"mean_charges_e": {"C": 0.2, "H": 0.11, "N": -1.3, "S": 1.0}, "charges_of_unlike_sites_e": {"C1": 0.21, "C2": 0.02, "C3": 0.03, "C4": 0.21, "C5": 0.92, "C6": 0.94, "C7": -0.01, "C8": -0.23, "C9": -0.01, "C10": -0.01, "C11": 0.02, "N1": -1.37, "N2": -1.27, "N3": -1.3}, "mean_basin_volumes_Å3": {"C": 9.8, "H": 6.0, "N": 19.9, "S": 20.8}}, "structure": {"cell": {"a": 3.693, "b": 12.375, "c": 16.222, "beta": 97.47}, "sites": [["C", "2e", 0.1206, 0.25, 0.2761], ["C", "2e", 0.2878, 0.25, 0.2024], ["C", "2e", 0.6117, 0.25, 0.0542], ["C", "2e", 0.7804, 0.25, 0.9812], ["C", "4f", 0.0289, 0.1533, 0.314], ["C", "4f", 0.1299, 0.6541, 0.0584], ["C", "4f", 0.3691, 0.1513, 0.1638], ["C", "4f", 0.3979, 0.1929, 0.6493], ["C", "4f", 0.4565, 0.6932, 0.4896], ["C", "4f", 0.4732, 0.6511, 0.9076], ["C", "4f", 0.4701, 0.1353, 0.5791], ["H", "4f", 0.3009, 0.0751, 0.1908], ["H", "4f", 0.4115, 0.5748, 0.9356], ["H", "4f", 0.394, 0.6503, 0.5441], ["H", "4f", 0.4719, 0.0479, 0.5802], ["N", "2e", 0.2776, 0.25, 0.7936], ["N", "4f", 0.0486, 0.5776, 0.0931], ["N", "4f", 0.0494, 0.5735, 0.6548], ["S", "4f", 0.3152, 0.1389, 0.7433]], "relaxed_in": "r²SCAN+rVV10", "starting_structure": "a measured one from the Crystallography Open Database"}, "ground_state": {"method": "r²SCAN+rVV10", "program": "our DFT code", "energy_above_hull_meV_per_atom": 371, "magnetic_order": "ferromagnetic", "kind_of_order_is_decided_in_this_method": false}, "notes_on_the_results": {"notes": ["The remaining notes are on the crystal's structure and ground state.", "Its volume ends 6% smaller than in the measured structure from which it began. The calculation leaves out thermal and zero-point expansion.", "The magnetic order is undecided, since no order with opposed spins was tried. DFT often gives a metal weak moments that the real one lacks, so this one's may not be real.", "The ground state's Fermi level lies about 0.2 eV above a gap of about 0.9 eV, with 2 electrons between them for every 66 atoms, and about 0.9 eV below a gap of about 1.5 eV, with 6 holes between them for every 66 atoms."]}, "run_times": {"this_property": ["Our DFT code, r²SCAN+rVV10 single point with Bader charges (66 atoms, 126 k-points, spin-polarised): 2.1 min on 16 vCPUs (AMD EPYC)."]}}